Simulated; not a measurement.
{"material": "amorphous As₁₅Se₈₅", "family": "selector and phase-change alloys", "design": {"base": "Se", "second": "As", "second_percent": 15, "third": null, "third_percent": 0, "fourth": null, "fourth_percent": 0}, "nominal_atomic_percent": {"As": 15.0, "Se": 85.0}, "method": "One cell of this glass, which learned potentials quenched from the melt and DFT then relaxed. One cell's values scatter about the glass's. The melts were cooled under a load, which was chosen to bring six trial glasses near their measured densities. So fast a quench leaves more disorder than a real glass has, and the composition may really crystallise or unmix. VASP then calculated the cells in r²SCAN+rVV10 at one k-point, without spin. A cell counts as relaxed if no force is over 0.15 eV/Å. A learned potential proposes how the ions follow a strain or a field, and directions in which it slides are pinned. That can leave one cell's modulus a fifth too high. The moduli are Voigt's averages, an upper bound. Neighbours are counted within 0.4 Å of the sum of their covalent radii but not across four-membered rings, and their means are over the atoms. The mean bond length averages each kind of bond's median. The formation energy is from the elements' crystals and molecules, whose runs had their own cutoff and k-meshes, with no correction. The electrons' responses are plain r²SCAN's. The spectrum is of independent electrons on a finer mesh, with the empty bands raised by HSE06's shift. Tauc's line is fitted where α is 100,000 to 400,000 per cm. The index is at 1550 nm, from that spectrum alone. The index leaves out the defects' absorption, below the Tauc gap or under 0.25 eV in r²SCAN. A nearly gapless cell's index can be a fifth from the others'.", "check_against_measurements": {"summary": "Against measurements on chalcogenide films and glasses, this method's mean error, and its root-mean-square error in a change, were: density 3% low and 4% (32 cases, and 1 with no value); Young's modulus 14% low and 20% (32 cases); index 7% high and 11% (18 cases); dielectric constant κ 4% high and 24% (8 cases, and 2 with no value); Tauc gap 22% low and 29% (27 cases). Over amorphous materials of all sorts, they were 1% high and 2% for 50 bond lengths, and 1% high and 13% for 53 coordination numbers. Between like materials the Tauc gap did no better than predicting no change. There were too few cases to judge dielectric constant κ. No formation energy or thermal conductivity was compared.", "properties": {"density": {"bar": "met", "least_change_taken_as_resolved": "10%"}, "Young's modulus": {"bar": "missed, with an error in a change of 20%, against a bar of 13% and 44% for predicting no change", "least_change_taken_as_resolved": "22%"}, "refractive index": {"bar": "missed, with an error in a change of 11%, against a bar of 3.5% and 22% for predicting no change", "least_change_taken_as_resolved": "13%"}, "mean bond length": {"bar": "missed, with an error in a change of 2.7% among films, against a bar of 2% and 22% for predicting no change", "least_change_taken_as_resolved": "4%"}, "mean coordination number": {"bar": "missed, with an error in a change of 13% (15% among films), against a bar of 10% and 69% for predicting no change", "least_change_taken_as_resolved": "17%"}}, "failed": {"Tauc gap, between like materials": "an error in a change of 29%, against a bar of 9% and 24% for predicting no change"}}, "atoms_in_the_cell": {"As": 16, "Se": 88}, "density_g_per_cm3": 4.285, "youngs_modulus_gpa": 12.621, "mean_coordination": 2.192, "mean_bond_length_angstrom": 2.393, "formation_energy_ev_per_atom": 0.048, "static_dielectric_constant": 10.911, "refractive_index": 2.796, "tauc_gap_ev": 1.332, "bulk_modulus_gpa": 11.855, "shear_modulus_gpa": 4.772, "electronic_dielectric_constant": 7.655, "hse06_gap_between_levels_at_gamma_ev": 1.485, "failures": [], "structure_from_the_learned_potential": {"cubic_cell_side_angstrom": 14.623, "positions_angstrom": {"As": [[1.866, 7.973, 10.347], [1.199, 10.057, 5.408], [2.698, 11.016, 8.562], [5.603, 13.721, 14.588], [1.845, 14.167, 13.349], [10.004, 5.674, 10.518], [0.895, 5.007, 0.441], [11.104, 0.698, 8.277], [6.706, 13.335, 9.604], [14.62, 2.673, 9.015], [11.463, 3.354, 1.096], [0.492, 14.385, 10.26], [6.627, 1.845, 11.269], [5.566, 11.16, 12.183], [1.391, 2.464, 2.647], [10.738, 3.268, 4.416]], "Se": [[10.284, 6.063, 6.439], [8.349, 4.826, 8.975], [13.391, 5.924, 1.124], [6.316, 10.419, 4.626], [1.319, 12.559, 11.644], [10.98, 11.43, 8.751], [12.797, 3.198, 10.486], [7.485, 9.124, 9.738], [14.197, 14.092, 1.887], [10.072, 10.211, 4.678], [13.693, 7.793, 5.922], [2.212, 2.312, 6.154], [11.615, 4.673, 9.005], [10.117, 4.698, 2.577], [3.097, 5.528, 12.558], [4.392, 12.01, 1.146], [0.396, 2.626, 0.431], [1.062, 1.388, 11.964], [9.456, 14.018, 7.054], [12.392, 13.314, 8.741], [6.316, 8.115, 4.199], [10.749, 14.619, 14.534], [11.828, 10.396, 6.13], [0.675, 10.072, 0.738], [9.562, 1.875, 0.622], [1.097, 13.228, 3.411], [4.613, 7.32, 0.903], [7.012, 14.349, 1.836], [6.862, 6.614, 0.488], [3.687, 11.001, 13.747], [11.432, 0.442, 12.334], [12.104, 11.764, 12.373], [9.944, 4.011, 12.264], [8.406, 7.899, 1.699], [6.129, 2.648, 14.542], [9.557, 14.531, 11.026], [7.747, 11.097, 6.34], [8.804, 2.048, 10.207], [3.929, 0.36, 3.857], [0.226, 6.417, 9.476], [6.202, 3.873, 12.492], [4.65, 6.921, 5.421], [5.924, 11.738, 7.999], [13.659, 3.181, 6.835], [7.204, 12.22, 13.548], [10.223, 5.762, 13.857], [1.565, 4.441, 9.266], [4.46, 2.118, 5.408], [12.944, 9.962, 0.793], [0.098, 4.347, 3.523], [3.427, 3.681, 2.128], [7.086, 7.411, 11.27], [0.729, 5.459, 12.729], [14.255, 11.637, 4.471], [5.747, 0.41, 8.141], [12.318, 2.117, 3.042], [9.009, 1.443, 4.074], [3.107, 8.614, 8.421], [7.042, 2.717, 3.388], [2.483, 14.327, 8.878], [0.832, 6.233, 6.405], [11.96, 6.629, 4.847], [2.955, 11.493, 6.221], [3.712, 7.662, 13.402], [12.495, 9.516, 13.17], [1.609, 0.129, 6.752], [2.718, 9.461, 3.614], [5.263, 2.39, 9.384], [0.01, 9.559, 10.382], [1.847, 5.732, 4.318], [12.445, 6.492, 13.632], [6.31, 5.675, 9.896], [9.503, 9.549, 0.411], [10.525, 11.988, 3.084], [14.521, 13.162, 14.368], [0.266, 10.877, 8.453], [6.044, 5.225, 6.317], [1.282, 8.291, 2.167], [12.607, 1.13, 6.363], [10.189, 11.391, 11.156], [9.601, 8.728, 8.784], [5.726, 13.554, 3.686], [4.751, 13.119, 11.003], [8.005, 1.048, 6.295], [8.897, 7.938, 6.644], [8.849, 11.529, 1.531], [7.38, 4.782, 4.394], [3.873, 2.245, 0.267]]}}, "structure_relaxed_by_dft": {"cubic_cell_side_angstrom": 14.671, "positions_angstrom": {"As": [[1.744, 8.004, 10.452], [1.338, 9.973, 5.321], [2.591, 11.021, 8.554], [5.631, 13.805, 0.113], [1.828, 14.449, 13.39], [9.897, 5.629, 10.526], [0.901, 4.981, 0.542], [11.055, 0.763, 8.287], [6.811, 13.198, 9.539], [14.579, 2.78, 9.011], [11.467, 3.221, 1.085], [0.36, 14.616, 10.297], [6.583, 1.798, 11.423], [5.72, 11.196, 12.33], [1.452, 2.428, 2.72], [10.7, 3.266, 4.379]], "Se": [[10.287, 5.987, 6.288], [8.284, 4.782, 8.928], [13.4, 5.843, 1.132], [6.435, 10.483, 4.531], [1.263, 12.822, 11.705], [10.931, 11.497, 8.831], [12.756, 3.333, 10.482], [7.427, 9.089, 9.548], [14.26, 14.129, 1.972], [10.09, 10.172, 4.628], [13.646, 7.822, 6.006], [2.283, 2.378, 6.226], [11.531, 4.696, 8.935], [10.12, 4.658, 2.498], [3.169, 5.454, 12.754], [4.507, 11.988, 1.195], [0.472, 2.565, 0.512], [0.919, 1.586, 11.991], [9.356, 14.162, 7.09], [12.321, 13.376, 8.653], [6.365, 8.187, 4.103], [10.942, 14.618, 14.53], [11.767, 10.42, 6.163], [0.785, 10.068, 0.639], [9.604, 1.738, 0.554], [1.072, 13.32, 3.575], [4.738, 7.436, 0.892], [7.097, 14.402, 1.969], [6.998, 6.694, 0.465], [3.678, 11.33, 13.782], [11.516, 0.477, 12.32], [12.228, 11.795, 12.373], [9.919, 3.992, 12.319], [8.568, 7.944, 1.653], [6.258, 2.781, 0.037], [9.585, 14.535, 11.114], [8.037, 11.077, 6.146], [8.755, 1.983, 10.341], [4.039, 0.336, 4.085], [0.104, 6.455, 9.528], [6.156, 3.866, 12.588], [4.681, 7.026, 5.332], [6.023, 11.821, 7.805], [13.649, 3.285, 6.796], [7.279, 12.367, 13.652], [10.267, 5.801, 13.838], [1.503, 4.533, 9.374], [4.582, 2.172, 5.571], [13.094, 10.006, 0.729], [0.135, 4.337, 3.545], [3.505, 3.686, 2.252], [6.964, 7.397, 11.114], [0.797, 5.501, 12.876], [14.397, 11.588, 4.539], [5.7, 0.332, 8.248], [12.286, 2.041, 3.078], [8.857, 1.518, 4.222], [3.094, 8.601, 8.591], [6.984, 2.715, 3.383], [2.345, 14.386, 8.917], [0.697, 6.216, 6.527], [11.998, 6.693, 4.796], [3.034, 11.426, 6.223], [3.863, 7.624, 13.417], [12.621, 9.535, 13.158], [1.598, 0.203, 6.757], [2.837, 9.491, 3.486], [5.231, 2.35, 9.509], [0.08, 9.788, 10.497], [1.77, 5.779, 4.446], [12.53, 6.46, 13.677], [6.203, 5.627, 9.792], [9.634, 9.601, 0.34], [10.679, 11.93, 3.07], [0.018, 13.277, 14.466], [0.189, 10.759, 8.364], [6.018, 5.317, 6.24], [1.408, 8.281, 2.073], [12.686, 1.148, 6.469], [10.242, 11.461, 11.238], [9.574, 8.668, 8.691], [5.84, 13.618, 3.84], [4.856, 12.984, 10.96], [7.703, 1.028, 6.532], [8.896, 7.851, 6.558], [9.013, 11.586, 1.479], [7.319, 4.847, 4.304], [4.057, 2.143, 0.494]]}}, "run_times": ["melt and quench on a learned NEP in LAMMPS, and an anneal on PET-MAD-S 1.6, 6 runs (97 to 104 atoms): 1,204 to 1,618 s each on 4 vCPUs (AMD EPYC).", "r²SCAN+rVV10 relaxation in VASP, 6 runs (97 to 104 atoms): 573 to 2,316 s each on 16 vCPUs (AMD EPYC).", "r²SCAN response to a field in VASP, with no result, 2 runs: 83 to 84 s each on 16 vCPUs (AMD EPYC, Intel Xeon).", "r²SCAN+rVV10 elastic constants in VASP, 6 runs (97 to 104 atoms): 740 to 921 s each on 16 vCPUs (AMD EPYC, Intel Xeon).", "HSE06 levels in VASP, 4 runs (97 to 104 atoms): 124 to 238 s each on 16 vCPUs (AMD EPYC, Intel Xeon).", "r²SCAN optical spectrum in VASP, 4 runs (97 to 104 atoms): 378 to 838 s each on 16 vCPUs (AMD EPYC, Intel Xeon).", "r²SCAN response to a field in VASP, 2 runs (97 to 104 atoms): 2,068 to 2,626 s each on 16 vCPUs (AMD EPYC).", "r²SCAN+rVV10 force constants in VASP, 2 runs (97 to 104 atoms): 512 to 602 s each on 16 vCPUs (AMD EPYC)."]}